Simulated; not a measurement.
{"formula": "TmZnAl", "space_group": "P6_3/mmc", "property": "electric field gradients and quadrupole couplings", "method": {"name": "r²SCAN", "program": "our DFT code", "known_error": "In our tests on 74 crystals, 83 quadrupole couplings of various elements lay typically 10% from the measured ones, and within 25% four times in five, though small ones can be far off."}, "notes": ["The gradients are for atoms at rest. Vzz is the tensor's principal value of largest size. A coupling is the size of eQVzz/h, for the isotope's tabulated quadrupole moment Q (Stone, IAEA, INDC(NDS)-0833, 2021).", "In our tests on five metals of lanthanides with 4f in the core, each relaxed in both codes, our DFT code's and VASP's gradients at atoms other than the lanthanide and Pt differed by up to a quarter, and small ones and their asymmetries by more.", "Any hyperfine field from the 4f moments of Tm is left out.", "The remaining notes are on the crystal's structure and ground state.", "A real form can lie above another if it is made at high pressure or temperature. DFT can also misrank two forms, as r²SCAN puts rutile above anatase, and hcp Co above bcc.", "Tm is calculated as trivalent, with its 4f electrons held in the core, so their moment and levels are left out. Its PAW file is pslibrary's, regenerated with an added f projector that was set by agreement with VASP."], "caution": "Some of these results are doubtful; see the notes after them.", "values": {"sites": {"Tm": {"Vzz_1e21_V_per_m2": null}, "Zn": {"Vzz_1e21_V_per_m2": 5.53, "asymmetry": 0.0, "isotope": "67Zn", "quadrupole_coupling_size_MHz": 16.3, "highest_NQR_line_MHz": 4.9}, "Al": {"Vzz_1e21_V_per_m2": 2.4, "asymmetry": 0.0, "Vzz_axis": "along c", "isotope": "27Al", "quadrupole_coupling_size_MHz": 8.52, "highest_NQR_line_MHz": 2.56}}}, "structure": {"cell": {"a": 4.402, "c": 7.043}, "sites": [["Tm", "2a", 0, 0, 0], ["Zn", "2c", "1/3", "2/3", 0.25], ["Al", "2d", "1/3", "2/3", 0.75]], "relaxed_in": "r²SCAN", "starting_structure": "a calculated one from the Materials Project"}, "ground_state": {"method": "r²SCAN", "program": "our DFT code", "energy_above_hull_meV_per_atom": 16, "magnetic_order_without_4f_moments": "none"}, "notes_on_the_results": {"notes": ["In 10²¹ V/m², Vzz comes out as −9.66 (asymmetry 0.00) at Tm. That isn't given as a value, since the 4f electrons are frozen as a round shell, which leaves out their own gradient.", "By Löwdin's projections, Al's p orbital along the axis of Vzz holds 0.91 electrons, and the two across it 1.01 each on average. These counts move charge from anions to cations, so they compare only between sites with like neighbours, and to about 0.03 electron. In our tests an imbalance of under 0.2 electron followed the gradient poorly.", "At Zn, a coarser mesh of k-points may change the gradient by up to a quarter, or by 0.04 × 10²¹ V/m² where it is small.", "The remaining notes are on the crystal's structure and ground state.", "Another structure of this formula, one built by analogy with a form of SmZnAl, in space group C2/m, lies 6 meV per atom below the crystal."]}, "run_times": {"this_property": ["Our DFT code, r²SCAN single point with electric field gradients (6 atoms, 4,332 k-points): 7 s on 16 vCPUs (AMD EPYC).", "Our DFT code, r²SCAN single point with electric field gradients (6 atoms, 2,025 k-points): 12 s on 4 vCPUs (AMD EPYC).", "Our DFT code, r²SCAN single point (6 atoms, 847 k-points): 8 s on 4 vCPUs (AMD EPYC).", "Together these used 3.2 vCPU-minutes."]}}